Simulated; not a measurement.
{"formula": "CsYFe2Cl8", "space_group": "P-1", "property": "magnetic ground state among collinear orders", "method": {"name": "r²SCAN+U+rVV10 (U = 2.5 eV on Fe)", "program": "dft", "known_error": "On oxides and halides with a U in our tests, it told rightly whether a magnet has a net moment or is an antiferromagnet in 158 of 184, missed measured ordered moments by 0.3 μB on average, and gave an order to 10 of 11 that really have none. Its competing phases and elements may have used any of our builds. Put on one zero, their energies agreed within 0.13 meV per atom in nine of ten, but about one magnetic run in fifty ended in another state."}, "notes": ["The moments are spins alone, and a site's is that within a sphere whose radius is about 0.4 of its atom's shortest bond.", "A label such as Cl3 counts that element's sites, in the structure's order.", "In our tests on five chlorides and bromides, the gap in r²SCAN with a U was up to 1.5 eV too narrow.", "With a U, an order of the d orbitals can distort a crystal far more than it really does."], "caution": "Some of these results are doubtful; see the notes after them.", "values": {"magnetic_order": "antiferromagnetic", "kind_of_order_is_decided_in_this_method": false, "net_moment_μB_per_formula_unit": 0.0, "site_moments_μB": {"Fe": [3.45, -3.45], "Cl3": [0.06, -0.06], "Cl1": [0.03, -0.03]}, "list_of_orders": [{"order": "spins opposed in none of the Fe–Fe pairs at 5.70 Å, none at 5.81 Å, none at 5.96 Å and all at 5.98 Å", "energy_meV_per_magnetic_atom": -0.3}, {"order": "the ground state's order (spins opposed in all of the Fe–Fe pairs at 5.70 Å, all at 5.81 Å, all at 5.96 Å and all at 5.98 Å)", "energy_meV_per_magnetic_atom": -0.2}, {"order": "spins opposed in none of the Fe–Fe pairs at 5.70 Å, all at 5.81 Å, none at 5.96 Å and all at 5.98 Å", "energy_meV_per_magnetic_atom": -0.1}, {"order": "spins opposed in all of the Fe–Fe pairs at 5.70 Å, none at 5.81 Å, none at 5.96 Å and none at 5.98 Å", "energy_meV_per_magnetic_atom": -0.1}, {"order": "parallel spins", "energy_meV_per_magnetic_atom": 0}]}, "structure": {"cell": {"a": 6.408, "b": 6.417, "c": 9.862, "alpha": 89.82, "beta": 72.02, "gamma": 60.39}, "sites": [["Cs", "1a", 0, 0, 0], ["Y", "1g", 0, 0.5, 0.5], ["Fe", "2i", 0.4957, 0.7582, 0.2431], ["Cl", "2i", 0.094, 0.7917, 0.3349], ["Cl", "2i", 0.2226, 0.5649, 0.6669], ["Cl", "2i", 0.3313, 0.3344, 0.9982], ["Cl", "2i", 0.4469, 0.1201, 0.3385]], "relaxed_in": "r²SCAN+U+rVV10 (U = 2.5 eV on Fe)", "starting_structure": "a calculated one from the Alexandria database"}, "ground_state": {"method": "r²SCAN+U+rVV10", "program": "dft", "energy_above_hull_meV_per_atom": 76}, "notes_on_the_results": {"notes": ["By their coarse meshes of k-points, the list's energies can be several meV off.", "The lowest orders that were compared lie within 1 meV per magnetic atom of each other, so in this method the crystal would order only below about 10 K, if at all, unless other pairs of spins couple more strongly.", "The crystal's relaxation moved far from the starting structure.", "The crystal's relaxation began in space group R-3 with 12 atoms in the primitive cell, and didn't keep that symmetry.", "The magnetic order is undecided, since the lowest states are too close to rank with confidence. One of them has a net moment of 8.0 μB per formula unit, and the values are for another. Spins are opposed in all of the Fe–Fe pairs at 5.70 Å and in all at 5.81 Å. The spins form alternating (001) layers, 4.5 to 4.7 Å apart.", "This is the lowest state found from 22 collinear starts. The list's distances and energies, per Fe, are from rougher runs with fewer k-points, on the structure relaxed from parallel spins. With the full k-points, and relaxed only where that promised a gain, this state lies 0.2 meV per Fe below parallel spins. Relaxing this order promised next to no gain, so its structure is the one to which the parallel start relaxed. The order that is lowest in the list has no final run to set against this one, so the pattern of the opposed spins is in doubt. The gap depends on the order: in r²SCAN+U+rVV10 and on the same k-points, another state, with a net moment of 8.0 μB per formula unit, has a gap that is 0.19 eV narrower. The list leaves out further states, from −0.1 up.", "The electrons with a U may settle in several states, and this is the lowest that a search found in this cell. The orbitals with a U have less symmetry than the starting structure, and the atoms were free to follow. A run that starts from free atoms' orbitals, with high parallel spins, ends instead in a metal. That lies 121 meV per atom above the lowest state that a search of the orbitals finds, with both on a starting guess that a learned potential had relaxed and DFT hadn't."]}}